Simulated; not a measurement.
{"formula": "Cu2Zn5Ga12", "space_group": "C2/m", "property": "orbital make-up of the electronic states", "method": {"name": "r²SCAN, with Löwdin's projections of the states", "program": "our DFT code", "known_error": "In our tests on 61 crystals, our DFT code and VASP agreed within 0.05 eV on a centre and 1 point on a share nine times in ten, but another choice of orbitals often changes a share by 10 to 60% of itself, and typically moves a centre by 0.1 eV, or by 0.3 for an early metal's d and 0.7 for a metal's p."}, "notes": ["Our DFT code projects the states on free atoms' orbitals, made orthogonal by Löwdin's method, and our own script averages over energy, so counts and shares are approximate.", "A shell's centre is the mean energy of the middle 80% of its filled states, over all its element's atoms, and its marks are the means around their 10% and 90% points. Its count includes its share of the bonds, so a formally empty shell has one too.", "In our tests against measurement (in arXiv:1505.05245 and arXiv:2007.11150), r²SCAN put the d states of Zn and Cd 1.6 to 3.2 eV too high.", "Energies are from the Fermi level, and states are counted down to −12 eV, or −17 for Zn 3d, Ga 4s and Ga 4p. A shell may have gaps between its marks, so its centre is a mean and needn't be a level. Weight in a distant band can pull a mark far out, and the centre too.", "Densities of states are of both spins, and are converged to about 5%, except beside narrow peaks and in dips. Those at the Fermi level are averaged over about 0.1 eV, so beside a steep edge they take in its tail.", "The rest of the states lies in shells that aren't named, such as most elements' outer s, or in no orbital, as between the atoms. Most metals' empty p shells aren't projected on, so their neighbours' counts and shares take in part of that weight."], "caution": "The crystal's structure or ground state is in some doubt; see the notes after the results.", "values": {"filled_shells": {"Cu 3d": {"electrons_per_atom": 9.7, "centre_eV": -3.84, "lower_mark_eV": -4.8, "upper_mark_eV": -2.8}, "Zn 3d": {"electrons_per_atom": 9.9, "centre_eV": -7.88, "lower_mark_eV": -8.4, "upper_mark_eV": -7.4}, "Ga 4s": {"electrons_per_atom": 1.2, "centre_eV": -6.45, "lower_mark_eV": -10.2, "upper_mark_eV": -1.7}, "Ga 4p": {"electrons_per_atom": 2.3, "centre_eV": -3.95, "lower_mark_eV": -8.8, "upper_mark_eV": -0.8}}, "states_at_the_fermi_level_per_eV_per_atom": 0.27, "mean_states_per_eV_per_atom_in_ranges_from_the_fermi_level": {"−1.5 to 0 eV": 0.31, "−0.3 to 0 eV": 0.26, "0 to 0.3 eV": 0.29, "0 to 1.5 eV": 0.32}, "shares_at_the_fermi_level_percent": {"Ga 4p": 60, "Ga 4s": 19, "Cu 3d": 4, "Zn 3d": 1, "the rest": 16}, "states_at_the_fermi_level_per_eV_per_atom_of_its_element": {"Cu 3d": 0.095, "Zn 3d": 0.011, "Ga 4s": 0.083, "Ga 4p": 0.26}}, "structure": {"cell": {"a": 12.019, "b": 7.885, "c": 7.119, "beta": 104.73}, "sites": [["Cu", "4g", 0, 0.2741, 0], ["Zn", "2c", 0, 0, 0.5], ["Zn", "4i", 0.2214, 0, 0.5181], ["Zn", "4i", 0.3449, 0, 0.0432], ["Ga", "4i", -0.0573, 0, 0.8141], ["Ga", "4i", 0.4255, 0, 0.7146], ["Ga", "8j", 0.0758, 0.2689, 0.6728], ["Ga", "8j", 0.2122, 0.2287, 0.1747]], "relaxed_in": "r²SCAN", "starting_structure": "a calculated one from the Alexandria database"}, "ground_state": {"method": "r²SCAN", "program": "our DFT code", "energy_above_hull_meV_per_atom": 115, "magnetic_order": "none"}, "notes_on_the_results": {"notes": ["Within 1.5 eV of the Fermi level the density of states, per eV and atom and averaged over about 0.1 eV, is highest (0.37) at −1.35 eV. Within 1.5 eV of the Fermi level it is lowest (0.26) at −0.10 eV.", "The remaining notes are on the crystal's structure and ground state.", "The crystal's relaxation moved far from the starting structure."]}, "run_times": {"this_property": ["Our DFT code, r²SCAN single point with density of states (19 atoms, 180 k-points, 10×10×10 k-mesh for the density of states): 2.0 min on 16 vCPUs (Intel Xeon)."]}}